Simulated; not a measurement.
{"step": "CH3N(CH)CH3* → CH3N(C)CH3* + H*", "face": "Cu(111)", "about": "Part of a network of reactions for the thermal atomic layer deposition of Cu on itself. The slab was cut from the crystal at rev-vdW-DF2's lattice (a = 3.608 Å), and is 6.2 Å thick, with its lowest 50% of atoms held. In rev-vdW-DF2's tests of this slab with Cl, CO and an adatom, a finer k-mesh than the energies' moved an energy of adsorption by up to 0.02 eV (1.4%), a wider cell (where the site was the same) by 0.03 eV (2.2%), and more held layers by 0.04 eV (3.0%), where the percentages are of those energies' mean size.", "method": "Plane-wave PAW DFT in our DFT code. rev-vdW-DF2 made the structures and vibrations, from starts that learned potentials proposed, and r²SCAN+rVV10, optB88-vdW and RPBE are single points on those structures. optB88-vdW is close kin to rev-vdW-DF2, so their agreement shows little, and RPBE has no dispersion, so it binds large fragments too weakly. A star marks what is adsorbed. Each fragment is alone in its cell on a clean face, where a film that grows is crowded and rough. Energies are electronic, with no zero-point energy unless they say so. The slab is Cu64, with its lowest 32 atoms held, in a cell of 0.90 nm² by 25 Å, with a dipole correction. Its k-mesh is 2×2 shifted for structures and 4×4 shifted for energies, which are extrapolated from a Gaussian smearing of 0.2 eV. Each energy had a search for lower electronic states. rev-vdW-DF2's also tested for a magnet, and the other methods have spin only where it found one. Wavenumbers are with the slab held still, so by the reduced mass the stretch of a bond to one of its atoms is too low, by up to about half where that atom is much the lighter. Reactants and products are each at their lowest found, and apart, from runs that aren't among those timed here. Atoms count as bonded within 1.22 times the sum of their covalent radii plus 0.1 Å, and hollows of different stacking aren't told apart.", "search": "The learned potential PET-MAD began 18 scans and 40 guesses with the bonds half made, and refined the lowest, which it also tried at 24 other places. Another learned potential climbed from 32 copies of the lowest tops. DFT tried 4 of the lowest paths, and a lower one may exist. Moves between sites and conformers are taken to be faster than the step. One calculator jumped between all these structures, which is the likely cause of any warning on its trajectory's energy.", "known_errors": ["Against 15 barriers of small molecules on Ru, Rh, Ir and NiAl, derived from measurements (three are those of functionals that match molecular beams, one of them RPBE), the mean absolute error was 0.41 eV (46% of the mean size) in rev-vdW-DF2, 0.50 (55%) in r²SCAN+rVV10, 0.35 (39%) in optB88-vdW and 0.16 (18%) in RPBE. On average rev-vdW-DF2 put the 7 from the gas 0.56 eV (77%) too low, the 5 splittings on the surface 0.29 eV (31%) too low and the 3 recombinations 0.28 eV (22%) too high. In rev-vdW-DF2, 29 differences between them of over 0.2 eV (0.87 on average) were 58% off, and 86% had the right sign. So rev-vdW-DF2 missed our pass mark (0.2 eV and 25%, with differences under 50% off and 85% right in sign). RPBE met it. Trends between faces are barely tested. No measured case had a halogen, a precursor or a large ligand, or was on Mo or a silicide.", "A random 162 steps were searched again on PET-MAD alone, about three times as hard and from another seed. In rev-vdW-DF2 its top was over 0.1 eV lower (about 14% of a typical barrier) in 24, and that much higher in 11. Only 10 of the lower ones were converged saddles that lead to the products, and those were at most 0.5 eV lower.", "As a test of the program alone, VASP made r²SCAN+rVV10 single points on the same structures for 1099 steps of smaller fragments without spin. Its barriers differed from our DFT code's by a mean 0.004 eV (0.6% of their mean size), and by at most 0.03."], "outcome": "The top is a saddle that was converged on DFT's forces, with a negative curvature along its mode. DFT relaxations from its two sides gave the structures before and after it. Those could stop at 0.05 eV/Å, so either may be a shelf and no true minimum.", "top_above_the_reactants_eV": {"rev-vdW-DF2": 0.65, "r²SCAN+rVV10": 0.58, "optB88-vdW": 0.73, "RPBE": 0.74, "range": "0.16 eV, 24% of their mean size (0.15 eV without RPBE)"}, "reaction_energy_eV": {"rev-vdW-DF2": -0.04, "r²SCAN+rVV10": -0.17, "optB88-vdW": 0.02, "RPBE": 0.0, "range": "0.19 eV, of values near zero (0.19 eV without RPBE)", "signs": "too near zero to tell"}, "rates": {"about": "By transition-state theory, at kT/h over the highest in free energy of the top and the two sides, with no tunnelling, diffusion or count of equivalent paths. Where two fragments meet, a constant is per site, and is to be multiplied by both coverages. The adsorbate's atoms vibrate harmonically on a rigid slab, with imaginary modes and those under 50 cm⁻¹ raised to that, which understates the entropy of what is loosely bound.", "°C": [200, 300, 400], "forward": {"rev-vdW-DF2_zero_point_change_to_the_top_eV": -0.17, "rev-vdW-DF2_prefactor_over_the_top_at_300_°C_per_s": "4.8e+12", "log10_rate_constant_per_s": {"rev-vdW-DF2": [7.4, 8.4, 9.1], "r²SCAN+rVV10": [8.2, 9.0, 9.6], "optB88-vdW": [6.6, 7.7, 8.5], "RPBE": [6.5, 7.7, 8.5], "range": [1.7, 1.3, 1.1], "range_without_RPBE": [1.6, 1.3, 1.1]}}, "backward": {"rev-vdW-DF2_zero_point_change_to_the_top_eV": -0.05, "rev-vdW-DF2_prefactor_over_the_top_at_300_°C_per_s": "6.2e+12", "log10_rate_constant_per_s": {"rev-vdW-DF2": [5.8, 7.1, 8.0], "r²SCAN+rVV10": [5.2, 6.6, 7.5], "optB88-vdW": [5.6, 6.9, 7.8], "RPBE": [5.3, 6.7, 7.6], "range": [0.6, 0.5, 0.5], "range_without_RPBE": [0.6, 0.5, 0.5]}}}, "in_rev-vdW-DF2": {"apart": {"CH3N(CH)CH3*": "C to 2 Cu", "CH3N(C)CH3*": "C to 3 Cu", "H*": "H to 3 Cu"}, "along_the_path": {"before": {"eV_against_the_top_on_the_structures_mesh": -0.66, "parting_C1–H2_Å": 1.11, "bonded": "C to 2 Cu"}, "top": {"eV_against_the_top_on_the_structures_mesh": 0.0, "parting_C1–H2_Å": 1.54, "bonded": "C to 3 Cu; H to 1 Cu"}, "after": {"eV_against_the_top_on_the_structures_mesh": -0.65, "parting_C1–H2_Å": 2.73, "bonded": "C to 3 Cu; H to 3 Cu"}}, "at_the_top": {"bonds_to_the_slab_Å": {"C1–Cu(s)": [1.94, 1.98, 2.11], "H2–Cu(s)": [1.63]}, "own_bonds_Å": {"C1–N3": 1.34, "N3–C4": 1.46, "N3–C8": 1.46}, "bader_charge_e": -0.31, "bader_charges_e": {"C1": 0.07, "N3": -1.1, "C4": 0.33, "C8": 0.33}, "work_function_eV": {"clean": 5.02, "with_it": 3.8}, "d_band_centre_of_the_bonded_atoms_when_clean_eV": -2.44, "largest_move_of_a_slab_atom_Å": 0.16, "wavenumbers_cm-1": "814i 54 71 84 118 129 188 227 258 390 469 562 644 853 1021 1058 1107 1122 1195 1349 1365 1385 1418 1422 1425 1435 1474 2898 2902 2980 2982 3027 3031", "structure_Å": "C1 0.00 0.00 1.34; H2 1.53 -0.10 1.18; N3 -0.21 0.11 2.65; C4 0.55 1.07 3.45; H5 0.03 1.28 4.39; H6 0.67 2.00 2.87; H7 1.56 0.66 3.68; C8 -0.96 -0.90 3.39; H9 -1.60 -1.45 2.69; H10 -1.58 -0.42 4.16; H11 -0.27 -1.62 3.88; Cu(s) 1.11 1.03 0.07; Cu(s) -0.29 -1.43 0.06; Cu(s) -1.44 0.88 0.07"}}, "run_times": ["a search for a fragment's poses with the learned potential PET-MAD (75 atoms): 678 s on 16 vCPUs (Intel Xeon).", "a search for a step's saddles with the learned potential PET-MAD (75 atoms): 542 s on 16 vCPUs (AMD EPYC).", "rev-vdW-DF2 search for a saddle and its ends in our DFT code, with the learned potential PET-MAD choosing the steps, 2 runs (75 atoms): 862 to 882 s each on 16 vCPUs (AMD EPYC, Intel Xeon).", "rev-vdW-DF2 relaxation of a slab in our DFT code (64 atoms): 33 s on 16 vCPUs (AMD EPYC).", "rev-vdW-DF2 single point on a slab in our DFT code, with a search for lower electronic states, 3 runs (64 to 75 atoms): 22 to 346 s each on 16 vCPUs (AMD EPYC).", "r²SCAN+rVV10 single point on a slab in our DFT code, with a search for lower electronic states, 2 runs (64 to 75 atoms): 210 to 373 s each on 16 vCPUs (AMD EPYC).", "optB88-vdW single point on a slab in our DFT code, with a search for lower electronic states, 2 runs (64 to 75 atoms): 73 to 98 s each on 16 vCPUs (Intel Xeon).", "RPBE single point on a slab in our DFT code, with a search for lower electronic states, 2 runs (64 to 75 atoms): 50 to 61 s each on 16 vCPUs (AMD EPYC).", "searches for saddles and their ends with a learned potential, and not DFT (75 atoms): 29 s on one shared H100.", "rev-vdW-DF2 force constants of an adsorbate by finite differences in our DFT code, 2 runs (75 atoms): 533 to 1,465 s each on 16 vCPUs (AMD EPYC, Intel Xeon)."]}